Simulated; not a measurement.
{"formula": "BaPt2Sn", "space_group": "Pnma", "property": "Mössbauer parameters", "of": {"nucleus": "119Sn"}, "method": {"name": "r²SCAN", "program": "dft", "known_error": "In our tests its isomer shifts missed 27 measured ones by 0.12 mm/s on average, and its splittings were typically a quarter off, and too large for tin(II)."}, "notes": ["The parameters are for atoms at rest. Velocities are for the γ ray of 23.87 keV. The splitting has the sign of eQVzz, for the excited level's tabulated quadrupole moment Q of −132 mb (Stone, IAEA, INDC(NDS)-0833, 2021).", "The isomer shift is against CaSnO₃ or SnO₂, from the density at the nucleus by a straight line that is fitted to the measured shifts of 27 sites. How well it ranks similar crystals hasn't been tested.", "Spin–orbit coupling is left out, which can move the gradients at and beside Pt and Sn. In our tests it moved some heavy elements' by next to nothing, and Bi's in Bi₂Se₃ by over half.", "Where the asymmetry is near 1, the signs and Vzz's axis say little."], "structure": {"cell": {"a": 8.036, "b": 4.443, "c": 11.225}, "sites": [["Ba", "4c", 0.1353, 0.25, 0.1288], ["Pt", "4c", 0.1654, 0.25, 0.8098], ["Pt", "4c", 0.194, 0.25, 0.4234], ["Sn", "4c", 0.4874, 0.25, 0.8871]], "relaxed_in": "r²SCAN", "starting_structure": "a calculated one from the Alexandria database"}, "values": {"sites": {"Sn": {"isomer_shift_mm_per_s": 1.71, "quadrupole_splitting_mm_per_s": 0.89, "Vzz_1e21_V_per_m2": -9.61, "asymmetry": 0.85, "Vzz_axis": "at 32° to its shortest bond (to Pt)"}}}, "ground_state": {"method": "r²SCAN", "program": "dft", "energy_above_hull_meV_per_atom": 26, "magnetic_order": "none"}, "notes_on_the_results": {"notes": ["By Löwdin's projections, Sn's valence shell holds 1.39 s and 2.61 p electrons, of which the p orbital along the axis of Vzz holds 0.96 electrons, and the two across it 0.83 each on average. These counts move charge from anions to cations, so they compare only between sites with like neighbours, and to about 0.03 electron. In our tests an imbalance of under 0.2 electron followed the gradient poorly. In a few test crystals an s electron was worth about +3.6 mm/s of shift, and a p electron −0.4."]}, "run_times": {"this_property": ["r²SCAN single point with electric field gradients, 2 runs (16 atoms): 16 s (240 k-points) and 25 s (490 k-points) on 16 vCPUs (AMD EPYC).", "r²SCAN single point (16 atoms, 240 k-points): 45 s on 16 vCPUs (Intel Xeon).", "Together these used 23 vCPU-minutes."]}}